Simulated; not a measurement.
{"formula": "Rb2NaPuO4", "space_group": "P2/m", "property": "altermagnetism and spin splitting", "method": {"name": "r²SCAN+U (U = 1 eV on Pu)", "program": "dft", "known_error": "Its classing of a given order agreed with a second analysis for all 137 antiferromagnets in our tests, so it is as sure as the calculated order and structure."}, "notes": ["The values leave out spin–orbit coupling.", "The remaining notes are on the crystal's structure and ground state.", "The moments on plutonium are the spins alone, without the orbital moment, which opposes the spin and is usually as large or larger. The real moments on plutonium, and their order, may be quite different, or they may vanish.", "r²SCAN+U can choose the wrong magnetic order, or give one to a crystal that really has none."], "structure": {"cell": {"a": 5.983, "b": 3.56, "c": 6.72, "beta": 107.44}, "sites": [["Rb", "1a", 0, 0, 0], ["Rb", "1e", 0.5, 0.5, 0], ["Na", "1f", 0, 0.5, 0.5], ["Pu", "1g", 0.5, 0, 0.5], ["O", "2m", 0.2865, 0, 0.6742], ["O", "2n", 0.2922, 0.5, 0.3165]], "relaxed_in": "r²SCAN+U (U = 1 eV on Pu)", "starting_structure": "a calculated one from the Alexandria database"}, "values": {"is_altermagnet": false, "largest_spin_moment_within_a_sphere_μB": 2.72}, "ground_state": {"method": "r²SCAN+U", "program": "dft", "energy_above_hull_meV_per_atom": 1, "magnetic_order": "antiferromagnetic"}, "notes_on_the_results": {"notes": ["In the calculated order, spins are opposed in all of the Pu–Pu pairs at 3.56 Å. The real crystal's pattern can be another.", "It isn't an altermagnet, since a translation takes one spin's atoms to the other's, which makes the two spins' bands the same at every k-point. None of the orders that were searched is one."]}}